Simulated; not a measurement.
{"property": "hyperfine couplings of a paramagnetic defect, as ESR and ENDOR would see them", "host": "wurtzite GaN", "formula": "GaN", "defect": "Fe on a site of Ga next to an interstitial N", "symbol": "Fe_Ga–N_i", "charge": 2, "spin_S": "2", "method": "Every coupling is calculated by DFT, and not measured, in the plane-wave PAW program VASP 6.6.1 (a patched build), with the tensors as in Szász, Hornos, Marsman and Gali (Phys. Rev. B 88, 075202). Each is under its method's name: the screened hybrid HSE06; DD-PBE0, an unscreened hybrid with a share of 1/ε∞ = 0.184 of exact exchange (with ε∞ from r²SCAN in our DFT code); the meta-GGA r²SCAN; or the GGA PBEsol. With less exact exchange a trapped carrier tends to spread further. The cell has 156 sites, on r²SCAN's lattice from our DFT code, with the Γ point alone, a cutoff of 405 eV and the PAW files Fe_pv, Ga_d_GW and N. The starting structure and the spin came from an earlier search over sites, shapes and spins, in r²SCAN and HSE06 in our DFT code. HSE06 relaxed it at that spin, aiming at forces under 0.05 eV/Å. Each method was then made self-consistent at that one structure and spin, from HSE06's orbitals. To show the one k-point's error, which is probably smaller in the hybrids, PBEsol was also run on a 2×2×2 Monkhorst–Pack mesh. The contact term includes VASP's perturbative term for the core's polarisation at Fe and N, which VASP finds with a GGA's potential in every method. It leaves out the frozen core's polarisation at Ga. No zero-field splitting is given, since this method can't give one for spins on heavier atoms or on separate anions. The calculation is scalar-relativistic, with no spin–orbit coupling, and so has no g shift and no orbital term. It has no vibrations either. Nuclear spins, moments and abundances are from EasySpin's table, after Stone (IAEA INDC(NDS)-0658 and 0650).", "lab_check": "For transition-metal guests' own nuclei, the method missed its check against 28 measured couplings: HSE06's median error in a coupling's size was 39%, with 8 within 30%. DD-PBE0's was 39%, r²SCAN's 51% and PBEsol's 48%. Even the 16 d³ and d⁵ ions of V to Fe, which have little orbital moment, were all too small in size in HSE06, by 30 to 57%. The 5 d⁷ and d⁸ ions of Co, Ni and Cu, whose orbital term is left out, were all too large, by 15 to 216%. For nuclei other than transition-metal guests' own, the method passed its check against 73 measured couplings of 45 centres: HSE06's median error in a coupling's size was 7%, with 65 within 30%. DD-PBE0's was 7%, r²SCAN's 10% and PBEsol's 19%. HSE06's median error in 16 measured quadrupole couplings' sizes was 8%, and 58 of 71 centres had the point group of their source's model. Signs weren't checked, and many of the measured values were read from abstracts or from others' tables. Another 8 measured centres have no finished calculation.", "known_error": "In tests in HSE06 on a few centres, the largest coupling of the atom with the most spin changed by up to 7% in a cell twice as large (5 centres, in SiC, AlN, Si₃N₄ and HfO₂), by up to 3% with a higher cutoff and finer grids (9 centres), and by under 1% when relaxed further (10). In the first two of those tests, weaker couplings changed by up to 11% and 6%. All of those were at the Γ point. For five more centres in smaller cells of InGaZnO₄, In₂O₃ and ZnO, three of them at a mean-value point, the higher cutoff and finer grids changed none by over 4%. In narrower gaps the spin reaches further, and the errors are larger: for Se⁺ in Si, in PBEsol, 512 sites on a mesh changed the nearest Si's coupling by about 20%, and a weaker one by over a factor of two. Each PAW file was tested on a few small radicals or free ions, against all-electron X2C in PySCF in the same functional, with the coupling's operator by our own code. Each isotope below has VASP's error in a for the worst test with s-like spin, and for the worst with pure p or d spin, whose a comes from polarisation alone, where there was such a test. Those errors are percentages of the all-electron HSE06 value, and a positive one lies on the side away from zero. With p or d spin, much of r²SCAN's and PBEsol's difference from HSE06 in a is this error in the core's treatment, so b and the atoms' spins compare the functionals more fairly. The field gradients weren't tested in that way. Quadrupole couplings of B, Zn, Ga, Ge and In may be somewhat off. Searching 61 defects again, with three times the random moves, found a lower state at 7 of their 183 stable charges (4%).", "definitions": "Couplings are for H = S·A·I, with the state's whole spin S, and include the sign of the isotope's magnetic moment. The isotropic part a is the contact term. The axial part b is half of the dipolar principal value of largest size, so an axial tensor has a + 2b along its axis and a − b across it. At g = 2, 28.0 MHz splits a line by 1 mT. Vzz is the electric field gradient's principal value of largest size, and η is |Vxx − Vyy|/|Vzz|. In the methods other than HSE06, b and Vzz are from the principal values whose axes lie nearest to HSE06's. An atom's spin is the net spin, in electrons, of all the space that is nearer to it than to any other atom, so a vacancy's is shared among its neighbours. The parts by angular momentum are those within its PAW sphere, which misses much of a diffuse orbital and can take in some of a neighbour's. Places are in Å from the defect's middle. They and the axes are in the Cartesian frame of the primitive cell below. A small v is a vacancy.", "notes": ["In HSE06 the opposed spins add to -0.40, with up to -0.20 on one atom. If that is a further unpaired electron, and not just polarisation, one determinant isn't a pure spin state, and these couplings lack the projection on to one, which can change them by a third or more.", "Spin lies in the d shell of Fe. Except in high-spin d⁵ and octahedral d³, the missing orbital term can change its couplings by up to a factor of three, or even their sign."], "structure_in_HSE06": {"in_words": "One Fe lies on a 4-fold site of Ga, with 5 N at 1.93 to 2.04 Å. One N lies 0.68 Å from a 4-fold site of N, with 1 N at 1.18 Å, 1 Fe at 1.96 Å and 1 Ga at 2.00 Å. Those two atoms are 1.96 Å apart. Of the host's other atoms, these have drawn apart: Ga–N from 1.95 to 3.00 Å.", "atoms_as_element_x_y_z_spin": ["Fe 1.01 0.64 0.44 3.81", "N -0.31 -0.77 0.11 -0.17", "N -0.70 0.13 -0.55 -0.20", "N 2.48 -0.40 -0.27 0.18", "N 0.89 2.44 -0.26 0.11", "N 0.85 0.54 2.37 0.16", "Ga -0.74 -2.67 0.54 -0.02"]}, "spin_on_all_atoms_by_element": {"HSE06": {"Fe": 3.81, "Ga": 0.06, "N": 0.14}, "DD-PBE0": {"Fe": 3.68, "Ga": 0.07, "N": 0.25}, "r²SCAN": {"Fe": 3.54, "Ga": 0.07, "N": 0.38}, "PBEsol": {"Fe": 3.25, "Ga": 0.12, "N": 0.63}, "PBEsol on the mesh": {"Fe": 3.25, "Ga": 0.12, "N": 0.62}}, "isotopes": {"⁵⁷Fe": {"I": "1/2", "γ/2π_MHz/T": 1.379, "natural_abundance_percent": 2.119, "tests_on_radicals": {"with pure d spin": {"all_electron_a_in_HSE06_MHz": -40.0, "VASP's_error_percent": {"HSE06": -3, "r²SCAN": 23, "PBEsol": 2}}}}, "¹⁴N": {"I": "1", "γ/2π_MHz/T": 3.078, "Q_barn": 0.02044, "natural_abundance_percent": 99.632, "tests_on_radicals": {"with s-like spin": {"all_electron_a_in_HSE06_MHz": 127, "VASP's_error_percent": {"HSE06": 2, "r²SCAN": 13, "PBEsol": 5}}, "with pure p spin": {"all_electron_a_in_HSE06_MHz": 26.2, "VASP's_error_percent": {"HSE06": 6, "r²SCAN": 67, "PBEsol": 22}}, "VASP's_error_in_b_in_HSE06_percent": 3}}, "⁶⁹Ga": {"I": "3/2", "γ/2π_MHz/T": 10.248, "Q_barn": 0.171, "natural_abundance_percent": 60.108, "tests_on_radicals": {"with s-like spin": {"all_electron_a_in_HSE06_MHz": 1783, "VASP's_error_percent": {"HSE06": -1, "r²SCAN": -3, "PBEsol": 0}}, "with pure p spin": {"all_electron_a_in_HSE06_MHz": -310, "VASP's_error_percent": {"HSE06": 22, "r²SCAN": 31, "PBEsol": 5}}, "VASP's_error_in_b_in_HSE06_percent": -2}}}, "about_the_shells": "No symmetry was imposed on the runs. The approximate point group has those of the crystal's operations that keep the nearby atoms within 0.07 Å (0.2 Å in a flexible network, if its bonds match), and the main spins and their couplings within 15%, in HSE06 or on a mesh if one was run. Spins and tensors are averaged over it, since the supercell and its k-point often have less symmetry than the defect. Where they split like nuclei by more than that, the group found is too low. A shell is the nuclei of one element that lie about as far from the defect's middle and whose principal values match within about 5% of the largest, by symmetry or by chance. Its values are their mean, and its place, neighbours and axis are those of one of them. Only the defect's own atoms, those with the most spin and the most strongly coupled are given, and none that lies nearly as close to the defect's image in the next cell. The values are for one frozen structure, whose spin can be gathered on fewer atoms than ESR finds. A real centre that hops or tunnels between like distortions shows their average, and one on another of the host's sites may differ.", "approximate_point_group": "C1", "shells": [{"nucleus": "⁵⁷Fe", "count": 1, "role": "the defect's own and the one with the most spin in HSE06", "place_Å": "1.01 0.64 0.44", "neighbours": "5 N at 1.93 to 2.04 Å", "spin_on_each_atom": {"HSE06": 3.809, "DD-PBE0": 3.679, "r²SCAN": 3.542, "PBEsol": 3.252, "PBEsol on the mesh": 3.253}, "spin_in_its_sphere_in_HSE06": {"s": 0.026, "p": 0.08, "d": 3.631}, "isotropic_a_MHz": {"HSE06": -11.2, "DD-PBE0": -9.81, "r²SCAN": -5.88, "PBEsol": -5.59, "PBEsol on the mesh": -5.5}, "core's_part_of_a_in_HSE06_MHz": -31.1, "axial_b_MHz": {"HSE06": 2.06, "DD-PBE0": 2.38, "r²SCAN": 2.56, "PBEsol": 3.01, "PBEsol on the mesh": 3.01}, "principal_values_in_HSE06_MHz": [-14.9, -11.6, -7.04]}, {"nucleus": "¹⁴N", "count": 1, "role": "the defect's own", "place_Å": "-0.31 -0.77 0.11", "from_the_nearest_atom_with_the_most_spin_Å": 1.96, "neighbours": "1 N at 1.18 Å, 1 Fe at 1.96 Å and 1 Ga at 2.00 Å", "spin_on_each_atom": {"HSE06": -0.172, "DD-PBE0": -0.137, "r²SCAN": -0.103, "PBEsol": -0.038, "PBEsol on the mesh": -0.038}, "spin_in_its_sphere_in_HSE06": {"s": 0.001, "p": -0.123}, "isotropic_a_MHz": {"HSE06": 3.34, "DD-PBE0": 3.28, "r²SCAN": 2.42, "PBEsol": 2.83, "PBEsol on the mesh": 2.85}, "core's_part_of_a_in_HSE06_MHz": 2.7, "axial_b_MHz": {"HSE06": -2.32, "DD-PBE0": -1.83, "r²SCAN": -1.41, "PBEsol": -0.64, "PBEsol on the mesh": -0.64}, "principal_values_in_HSE06_MHz": [5.7, 5.61, -1.3], "axis_of_b_in_HSE06": "0.76 0.53 0.38", "quadrupole_coupling_eQVzz/h_MHz": {"HSE06": 4.31, "DD-PBE0": 4.12, "r²SCAN": 3.89, "PBEsol": 3.53, "PBEsol on the mesh": 3.54}, "η_in_HSE06": 0.37}, {"nucleus": "¹⁴N", "count": 1, "role": "the defect's own", "place_Å": "-0.70 0.13 -0.55", "from_the_nearest_atom_with_the_most_spin_Å": 2.04, "neighbours": "1 N at 1.18 Å, 1 Fe at 2.04 Å and 1 Ga at 2.24 Å", "spin_on_each_atom": {"HSE06": -0.201, "DD-PBE0": -0.156, "r²SCAN": -0.116, "PBEsol": -0.041, "PBEsol on the mesh": -0.041}, "spin_in_its_sphere_in_HSE06": {"p": -0.143}, "isotropic_a_MHz": {"HSE06": 2.51, "DD-PBE0": 2.76, "r²SCAN": 2.07, "PBEsol": 2.91, "PBEsol on the mesh": 2.91}, "core's_part_of_a_in_HSE06_MHz": 3.08, "axial_b_MHz": {"HSE06": -2.79, "DD-PBE0": -2.16, "r²SCAN": -1.59, "PBEsol": -0.58, "PBEsol on the mesh": -0.58}, "principal_values_in_HSE06_MHz": [5.34, 5.26, -3.08], "axis_of_b_in_HSE06": "0.75 0.58 0.32", "quadrupole_coupling_eQVzz/h_MHz": {"HSE06": 4.09, "DD-PBE0": 4.0, "r²SCAN": 3.9, "PBEsol": 3.7, "PBEsol on the mesh": 3.7}, "η_in_HSE06": 0.4}, {"nucleus": "⁶⁹Ga", "count": 2, "place_Å": "2.46 -0.40 -2.23", "from_the_nearest_atom_with_the_most_spin_Å": 3.2, "neighbours": "4 N at 1.93 to 1.96 Å", "spin_on_each_atom": {"HSE06": 0.01, "DD-PBE0": 0.011, "r²SCAN": 0.011, "PBEsol": 0.014, "PBEsol on the mesh": 0.014}, "spin_in_its_sphere_in_HSE06": {"s": 0.002, "p": 0.005, "d": 0.004}, "isotropic_a_MHz": {"HSE06": 8.09, "DD-PBE0": 8.82, "r²SCAN": 8.79, "PBEsol": 11.7, "PBEsol on the mesh": 12.8}, "axial_b_MHz": {"HSE06": 1.42, "DD-PBE0": 1.51, "r²SCAN": 1.53, "PBEsol": 1.78, "PBEsol on the mesh": 1.75}, "principal_values_in_HSE06_MHz": [10.9, 7.04, 6.3], "axis_of_b_in_HSE06": "-0.04 0.05 1.00", "η_in_HSE06": 0.35}, {"nucleus": "⁶⁹Ga", "count": 1, "place_Å": "-0.73 3.31 0.40", "from_the_nearest_atom_with_the_most_spin_Å": 3.19, "neighbours": "4 N at 1.93 to 1.97 Å", "spin_on_each_atom": {"HSE06": 0.009, "DD-PBE0": 0.009, "r²SCAN": 0.009, "PBEsol": 0.012, "PBEsol on the mesh": 0.012}, "spin_in_its_sphere_in_HSE06": {"s": 0.002, "p": 0.005, "d": 0.003}, "isotropic_a_MHz": {"HSE06": 8.4, "DD-PBE0": 9.14, "r²SCAN": 9.84, "PBEsol": 11.9, "PBEsol on the mesh": 12.9}, "axial_b_MHz": {"HSE06": 1.25, "DD-PBE0": 1.27, "r²SCAN": 1.25, "PBEsol": 1.35, "PBEsol on the mesh": 1.33}, "principal_values_in_HSE06_MHz": [10.9, 7.53, 6.76], "axis_of_b_in_HSE06": "0.80 -0.55 -0.22", "quadrupole_coupling_eQVzz/h_MHz": {"HSE06": 8.34, "DD-PBE0": 8.22, "r²SCAN": 7.94, "PBEsol": 7.69, "PBEsol on the mesh": 7.61}, "η_in_HSE06": 0.84}, {"nucleus": "⁶⁹Ga", "count": 1, "place_Å": "0.86 2.39 -2.21", "from_the_nearest_atom_with_the_most_spin_Å": 3.18, "neighbours": "4 N at 1.93 to 1.96 Å", "spin_on_each_atom": {"HSE06": 0.008, "DD-PBE0": 0.009, "r²SCAN": 0.009, "PBEsol": 0.01, "PBEsol on the mesh": 0.01}, "spin_in_its_sphere_in_HSE06": {"s": 0.002, "p": 0.005, "d": 0.003}, "isotropic_a_MHz": {"HSE06": 7.63, "DD-PBE0": 8.29, "r²SCAN": 8.89, "PBEsol": 10.6, "PBEsol on the mesh": 11.7}, "axial_b_MHz": {"HSE06": 1.27, "DD-PBE0": 1.3, "r²SCAN": 1.29, "PBEsol": 1.41, "PBEsol on the mesh": 1.4}, "principal_values_in_HSE06_MHz": [10.2, 6.69, 6.03], "axis_of_b_in_HSE06": "0.03 -0.15 0.99", "quadrupole_coupling_eQVzz/h_MHz": {"HSE06": -8.22, "DD-PBE0": -8.19, "r²SCAN": -8.07, "PBEsol": -7.97, "PBEsol on the mesh": -7.87}, "η_in_HSE06": 0.28}, {"nucleus": "⁶⁹Ga", "count": 1, "place_Å": "-0.74 -0.41 2.98", "from_the_nearest_atom_with_the_most_spin_Å": 3.26, "neighbours": "4 N at 1.94 to 1.97 Å", "spin_on_each_atom": {"HSE06": 0.01, "DD-PBE0": 0.011, "r²SCAN": 0.011, "PBEsol": 0.014, "PBEsol on the mesh": 0.014}, "spin_in_its_sphere_in_HSE06": {"s": 0.002, "p": 0.006, "d": 0.003}, "isotropic_a_MHz": {"HSE06": 6.64, "DD-PBE0": 7.13, "r²SCAN": 7.19, "PBEsol": 8.99, "PBEsol on the mesh": 9.47}, "axial_b_MHz": {"HSE06": 1.45, "DD-PBE0": 1.52, "r²SCAN": 1.57, "PBEsol": 1.78, "PBEsol on the mesh": 1.77}, "principal_values_in_HSE06_MHz": [9.54, 5.41, 4.95], "axis_of_b_in_HSE06": "0.79 0.45 -0.41", "quadrupole_coupling_eQVzz/h_MHz": {"HSE06": 7.24, "DD-PBE0": 7.16, "r²SCAN": 6.8, "PBEsol": 6.68, "PBEsol on the mesh": 6.72}, "η_in_HSE06": 0.91}, {"nucleus": "¹⁴N", "count": 1, "place_Å": "2.48 -0.40 -0.27", "from_the_nearest_atom_with_the_most_spin_Å": 1.93, "neighbours": "1 Fe at 1.93 Å and 3 Ga at 1.96 Å", "spin_on_each_atom": {"HSE06": 0.182, "DD-PBE0": 0.194, "r²SCAN": 0.211, "PBEsol": 0.231, "PBEsol on the mesh": 0.229}, "spin_in_its_sphere_in_HSE06": {"s": 0.008, "p": 0.114}, "isotropic_a_MHz": {"HSE06": 5.14, "DD-PBE0": 4.9, "r²SCAN": 6.78, "PBEsol": 4.2, "PBEsol on the mesh": 4.22}, "core's_part_of_a_in_HSE06_MHz": -2.2, "axial_b_MHz": {"HSE06": 1.15, "DD-PBE0": 1.15, "r²SCAN": 1.17, "PBEsol": 1.04, "PBEsol on the mesh": 1.05}, "principal_values_in_HSE06_MHz": [7.44, 4.1, 3.87], "axis_of_b_in_HSE06": "0.79 -0.49 -0.37", "quadrupole_coupling_eQVzz/h_MHz": {"HSE06": -0.72, "DD-PBE0": -0.69, "r²SCAN": -0.68, "PBEsol": -0.68, "PBEsol on the mesh": -0.67}, "η_in_HSE06": 0.28}], "agreement_between_methods": {"about": "Each is against HSE06. The overlap is 1 − Σ|s − s′|/Σ(|s| + |s′|) over all atoms, and is 1 where their spins are the same. The counts and the mean are over the shells above that have a principal value of 5 MHz or more in HSE06, and the mean is of the changes' sizes, in the principal value whose axis lies nearest to that of HSE06's largest.", "DD-PBE0": {"overlap_of_the_atoms'_spins": 0.97, "shells_with_the_same_sign_of_a": "8 of 8", "same_strongest_shell": true, "mean_change_in_the_largest_principal_value_percent": 7}, "r²SCAN": {"overlap_of_the_atoms'_spins": 0.94, "shells_with_the_same_sign_of_a": "8 of 8", "same_strongest_shell": false, "mean_change_in_the_largest_principal_value_percent": 20}, "PBEsol": {"overlap_of_the_atoms'_spins": 0.88, "shells_with_the_same_sign_of_a": "8 of 8", "same_strongest_shell": false, "mean_change_in_the_largest_principal_value_percent": 31}}, "host_crystal": {"space_group": "P6_3mc", "primitive_cell_Å": ["3.1839 0.0000 0.0000", "-1.5920 2.7574 0.0000", "0.0000 0.0000 5.1846"], "supercell_matrix": [[3, -1, 1], [-2, -3, 2], [1, -2, -2]], "nearest_image_Å": 12.6}, "run_times": ["a rough start in PBEsol or PBEsol+U, an HSE06 relaxation, and the couplings in HSE06 and then in the three other methods, and in PBEsol on a mesh, in VASP (157 atoms): 13,336 s on 32 vCPUs (Intel Xeon)."]}